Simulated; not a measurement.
{"formula": "Sr4PdO6", "space_group": "R-3c", "property": "core-level binding energy in X-ray photoemission", "of": {"line": "O 1s"}, "method": {"name": "HSE06 without the valence electrons' spin–orbit coupling, with a core electron taken out of one atom in a supercell of 44 atoms, and the valence electrons relaxed (ΔSCF)", "program": "dft", "known_error": "In our tests without moments, this calculation in HSE06 missed 25 measured lines of B to Ti by 0.45 eV on average, mostly on the low side."}, "notes": ["The hole leaves the supercell charged. The DFT code adds 0.53 eV for its periodic images, with the electrons' permittivity of 4.5 to 4.7 that it gives in r²SCAN.", "Counted from the valence band's top, an energy tells as much of that top as of the atom's charge, and a spectrum that is counted from the Fermi level would lie higher.", "The energies are the calculation's own, with no measured line to set their scale. In the supercell, the DFT code's search for a lower state of the electrons was off. Satellites, vibrations and surfaces are left out.", "The remaining notes are on the crystal's structure and ground state.", "In our tests on compounds of Rh, Ir, Pd, Pt or Au with oxygen or a halogen, the gap in r²SCAN was typically 30 to 50% narrower than HSE06's, which may itself be too wide."], "values": {"binding_energy_from_the_valence_band_top_eV": 526.31, "counted_from": "the valence band's top"}, "structure": {"cell": {"a": 9.725, "c": 11.901}, "sites": [["Sr", "6a", 0, 0, 0.25], ["Sr", "18e", 0.3696, 0, 0.25], ["Pd", "6b", 0, 0, 0], ["O", "36f", 0.0271, 0.1848, 0.4004]], "relaxed_in": "r²SCAN", "starting_structure": "a calculated one from the Materials Project"}, "ground_state": {"method": "r²SCAN", "program": "dft", "energy_above_hull_meV_per_atom": 0, "magnetic_order": "none"}, "notes_on_the_results": {"notes": ["The same calculation in plain r²SCAN gives 527.92 eV. Part of that difference is the core's own, and alike in all of the element's crystals."]}, "run_times": {"this_property": ["HSE06 single point (22 atoms, 18 k-points): 30 s on 16 vCPUs (AMD EPYC).", "r²SCAN DFPT permittivity and Born charges with their ground state (22 atoms, 54 k-points, 96-point k-mesh for the field's response in a reduced basis): 74 s on one H100 GPU.", "pydefect, image-charge correction: 2 s on 4 vCPUs (AMD EPYC).", "HSE06 ΔSCF core-level binding energy from a ground state and a spin-polarised core-hole run (44 atoms, 9 k-points): 17 min on 16 vCPUs (Intel Xeon).", "r²SCAN single point (22 atoms, 18 k-points): 7 s on 4 vCPUs (Intel Xeon).", "r²SCAN ΔSCF core-level binding energy from a ground state and a spin-polarised core-hole run (44 atoms, 9 k-points): 71 s on 16 vCPUs (Intel Xeon).", "Together these used 5.0 vCPU-hours and 74 s of an H100."]}}